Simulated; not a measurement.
{"material": "TiSb on 4H-SiC(0001)", "family": "contacts to silicon carbide", "design": {"semiconductor": "4H-SiC", "face": "(0001)", "contact": "TiSb"}, "name": "TiSb on 4H-SiC(0001)", "semiconductor": "4H-SiC", "semiconductor_face": "(0001)", "contact": "TiSb", "contact_structure": "relaxed from COD 1531830", "contact_space_group": "P6_3/mmc", "spin": "none, so any magnetic order is left out", "terminating_element": null, "segregated_element": null, "method": "Periodic cells of alternating semiconductor and contact, each with two interfaces and its own orientation of the contact, which takes the strain. The learned potential PET-MAD chose each cell's endings and arrangement. Our DFT code then relaxed all but the semiconductor's middle in r²SCAN (PAW, 480 eV). A barrier joins r²SCAN's Fermi level to the bulk's HSE06 band edges through the electrostatic potential in that middle, with spin–orbit coupling in the valence edge. It is the named face's, and the interface energy is the mean of that face's and the opposite one's. The interface energy is against the bulk semiconductor and the strained contact, whose strain energy is the learned potential's, at the chemical potentials given, and against the pure element for any added atoms. A relaxation has settled once its forces are under 0.12 eV/Å and the next step promises under 0.03 eV, or once they are under 0.35 eV/Å and two steps have gained under 0.03 eV.", "check_against_measurements": {"summary": "This method failed its comparison with measurements on such contacts. Against 8 published barriers of cleanly laid or reacted contacts on bare 6H-SiC, it was 0.39 eV off (root mean square), and 0.18 eV too high on average. Seven more, on oxygen-covered 3C-SiC, were 0.71 eV too low. Over all 15, the difference between two contacts was 0.51 eV off, which is worse than the 0.41 eV of predicting none, and had the right sign in only 12 of 23 pairs that differ by 0.2 eV or more. Most compounds, and interface energies, are unchecked. The calculated gaps are 0.11 to 0.14 eV under the measured ones in Hara's thesis (Kyoto University). So these values are this method's, and aren't known to be a real contact's.", "properties": {}}, "notes": ["with one cell, the barrier is that of the arrangement found, and another search could give a different one", "on this polar face the barrier is rough, as the potential's slope in the semiconductor's middle is followed in a straight line to the face", "every interface is clean and at 0 K; the search lets the outer 3 to 4 Å of each crystal mix, which for a reactive metal can take up most or all of the contact, as that may be only 11 Å thick", "the search is short and can miss the lowest arrangement, and the barriers have no image lowering or band bending", "the k-mesh is shifted to leave out the zone's centre, so states at a band's very edge aren't sampled; a negative barrier means that the Fermi level lies in the band, and its size is rough", "VASP supplied the band edges' small steps from the k-mesh to the true extrema, and the spin–orbit shift", "the search could add or remove outer atoms, so the element that meets the contact needn't be the one that usually ends this face"], "electron_barrier_eV": 1.01, "hole_barrier_eV": 2.13, "hse06_band_gap_eV": 3.14, "interface_energy_J_per_m2": 1.51, "values_are": "means over the cells", "cells_without_a_result": 0, "barrier_standard_error_eV": 0.27, "barrier_standard_error_is": "from the 0.27 eV by which such a contact's cells usually scatter", "chemical_potentials_against_the_elements_eV": {"Si": -0.36, "C": -0.36, "Ti": -0.58, "Sb": -0.58}, "cells": [{"contact_face": "(0001)", "contact_strains_percent": [0.3, 0.3], "area_angstrom2": 57.4, "formula": "C63Sb16Si63Ti22", "electron_barrier_eV": 1.01, "hole_barrier_eV": 2.13, "interface_energy_J_per_m2": 1.51, "rough_electron_barrier_at_the_opposite_face_eV": 1.07, "k_mesh": [4, 4, 1], "largest_force_eV_per_angstrom": 0.068, "relaxation_settled": true, "thickest_mixed_layer_angstrom": 0.0, "contact_atoms": 38, "contact_atoms_over_3.6_angstrom_from_the_semiconductors": 22, "structure_from_the_learned_potential": {"lattice_angstrom": [[-1.538, 7.991, 0.0], [-6.152, -5.327, 0.0], [3.336, -0.279, 36.7]], "species": ["Ti", "Ti", "Ti", "Ti", "Sb", "Sb", "Sb", "Sb", "Ti", "Ti", "Ti", "Ti", "Ti", "C", "C", "C", "C", "C", "C", "C", "Si", "Si", "Si", "Si", "Si", "Si", "Si", "C", "C", "C", "C", "C", "C", "C", "Si", "Si", "Si", "Si", "Si", "Si", "Si", "C", "C", "C", "C", "C", "C", "C", "Si", "Si", "Si", "Si", "Si", "Si", "Si", "C", "C", "C", "C", "C", "C", "C", "Si", "Si", "Si", "Si", "Si", "Si", "Si", "C", "C", "C", "C", "C", "C", "C", "Si", "Si", "Si", "Si", "Si", "Si", "Si", "C", "C", "C", "C", "C", "C", "C", "Si", "Si", "Si", "Si", "Si", "Si", "Si", "C", "C", "C", "C", "C", "C", "C", "Si", "Si", "Si", "Si", "Si", "Si", "Si", "C", "C", "C", "C", "C", "C", "C", "Si", "Si", "Si", "Si", "Si", "Si", "Si", "C", "C", "C", "C", "C", "C", "C", "Si", "Si", "Si", "Si", "Si", "Si", "Si", "Ti", "Ti", "Ti", "Ti", "Ti", "Sb", "Sb", "Sb", "Sb", "Ti", "Ti", "Ti", "Ti", "Sb", "Sb", "Sb", "Sb", "Ti", "Ti", "Ti", "Ti", "Sb", "Sb", "Sb", "Sb"], "cartesian_positions_angstrom": [[-1.639, 7.2, -15.119], [-3.728, 0.499, -15.131], [-0.585, 2.734, -15.046], [-4.762, 4.368, -15.072], [-6.165, -0.076, -13.918], [-2.964, 2.708, -13.571], [-5.308, -4.283, -13.329], [-2.404, -1.328, -13.532], [-4.528, 4.416, -12.116], [-1.57, 0.878, -11.944], [-4.524, 1.0, -11.898], [-1.648, 6.279, -11.902], [-6.114, -1.936, -11.878], [-6.154, -0.003, -10.475], [-3.096, 5.295, -10.434], [-4.625, 2.7, -10.434], [-4.573, -2.671, -10.439], [-1.432, 2.623, -10.412], [-1.634, 7.915, -10.394], [-3.101, 0.11, -10.409], [-4.575, -0.882, -9.796], [-1.555, 4.402, -9.797], [-6.178, 1.806, -9.795], [-3.043, 1.869, -9.75], [-1.642, -0.914, -9.75], [-6.088, -3.634, -9.744], [-4.615, 4.439, -9.68], [-4.614, -0.883, -7.897], [-1.532, 4.433, -7.897], [-6.158, 1.772, -7.896], [-1.566, -0.896, -7.864], [-3.068, 1.798, -7.865], [-6.136, -3.572, -7.863], [-4.614, 4.438, -7.829], [-6.147, -1.781, -7.257], [-4.613, 0.892, -7.258], [-1.545, 6.21, -7.258], [-1.539, 0.885, -7.238], [-6.151, 3.536, -7.221], [-3.063, 3.558, -7.222], [-3.09, -1.771, -7.22], [-1.538, 0.887, -5.352], [-3.071, 3.555, -5.342], [-6.149, -1.776, -5.362], [-1.539, 6.213, -5.363], [-3.082, -1.776, -5.341], [-4.614, 0.889, -5.363], [-6.15, 3.545, -5.342], [-6.152, -3.552, -4.722], [-1.534, 4.44, -4.722], [-4.617, -0.886, -4.722], [-6.152, 1.771, -4.722], [-1.538, -0.889, -4.722], [-3.076, 1.775, -4.722], [-4.614, 4.438, -4.716], [-6.152, -3.552, -2.836], [-1.538, 4.44, -2.836], [-4.614, -0.888, -2.836], [-6.152, 1.776, -2.836], [-1.538, -0.888, -2.836], [-3.076, 1.776, -2.836], [-4.614, 4.44, -2.836], [-4.614, -2.664, -2.205], [-6.152, 0.0, -2.205], [-3.076, 0.0, -2.205], [-4.614, 2.664, -2.205], [0.0, 0.0, -2.205], [-1.538, 2.664, -2.205], [-3.076, 5.327, -2.205], [-4.614, -2.664, -0.312], [-6.152, 0.0, -0.312], [-3.076, 0.0, -0.312], [-4.614, 2.664, -0.312], [0.0, 0.0, -0.312], [-1.538, 2.664, -0.312], [-3.076, 5.327, -0.312], [-6.152, -3.552, 0.312], [-1.538, 4.44, 0.312], [-4.614, -0.888, 0.312], [-6.152, 1.776, 0.312], [-1.538, -0.888, 0.312], [-3.076, 1.776, 0.312], [-4.614, 4.44, 0.312], [-6.152, -3.552, 2.199], [-1.538, 4.44, 2.199], [-4.614, -0.888, 2.199], [-6.152, 1.776, 2.199], [-1.538, -0.888, 2.199], [-3.076, 1.776, 2.199], [-4.614, 4.44, 2.199], [-1.538, 0.888, 2.83], [-3.076, 3.552, 2.83], [-6.152, -1.776, 2.83], [-1.538, 6.215, 2.83], [-3.076, -1.776, 2.83], [-4.614, 0.888, 2.83], [-6.152, 3.552, 2.83], [-1.537, 0.891, 4.728], [-3.074, 3.552, 4.728], [-6.15, -1.776, 4.727], [-1.537, 6.218, 4.728], [-3.076, -1.775, 4.731], [-4.615, 0.887, 4.731], [-6.15, 3.551, 4.729], [-6.148, -3.552, 5.347], [-1.535, 4.442, 5.342], [-4.615, -0.889, 5.35], [-6.152, 1.776, 5.353], [-1.537, -0.884, 5.346], [-3.077, 1.776, 5.345], [-4.613, 4.439, 5.348], [-1.536, 4.444, 7.231], [-3.076, 1.774, 7.239], [-1.536, -0.88, 7.241], [-4.611, 4.439, 7.244], [-6.146, -3.548, 7.244], [-4.618, -0.889, 7.252], [-6.153, 1.778, 7.26], [-1.536, 2.67, 7.854], [-3.07, 5.331, 7.86], [-3.078, -0.002, 7.863], [-4.606, 2.666, 7.87], [-4.608, -2.666, 7.875], [-0.005, 0.01, 7.877], [-6.161, -0.002, 7.878], [-1.54, 2.676, 9.738], [-3.066, 5.331, 9.744], [-3.084, -0.015, 9.766], [-4.596, 2.665, 9.775], [-4.604, -2.665, 9.782], [-0.008, 0.024, 9.784], [-6.17, -0.001, 9.786], [-6.15, 1.791, 10.362], [-3.037, 1.757, 10.358], [-4.627, -0.89, 10.378], [-1.546, -0.907, 10.388], [-6.169, -3.505, 10.393], [-4.573, 4.453, 10.393], [-1.58, 4.419, 10.425], [-0.03, 0.082, 12.247], [-4.466, 2.616, 12.241], [-6.301, 0.058, 12.258], [-4.527, -2.718, 12.295], [-3.107, -0.038, 12.339], [-2.806, 5.847, 13.447], [-1.809, 2.069, 13.531], [-6.017, 3.226, 14.329], [-5.009, -0.892, 14.378], [-3.996, 1.535, 15.315], [-3.161, -2.584, 15.436], [-0.835, 0.052, 15.34], [-1.543, 4.126, 15.364], [-6.668, 1.02, 16.814], [-3.53, 3.602, 17.205], [-5.908, -2.988, 16.825], [-2.83, -0.333, 17.066], [-1.062, 4.162, 18.521], [-4.517, 1.25, 18.521], [-0.45, 0.135, 18.485], [-3.747, -2.492, 18.482], [-5.089, -0.854, 20.269], [-2.084, 1.896, 19.971], [-5.874, 3.217, 19.946], [-2.818, 5.89, 19.981]]}, "structure_relaxed_in_r2scan": {"lattice_angstrom": [[-1.538, 7.991, 0.0], [-6.152, -5.327, 0.0], [3.328, -0.294, 36.759]], "species": ["Ti", "Ti", "Ti", "Ti", "Sb", "Sb", "Sb", "Sb", "Ti", "Ti", "Ti", "Ti", "Ti", "C", "C", "C", "C", "C", "C", "C", "Si", "Si", "Si", "Si", "Si", "Si", "Si", "C", "C", "C", "C", "C", "C", "C", "Si", "Si", "Si", "Si", "Si", "Si", "Si", "C", "C", "C", "C", "C", "C", "C", "Si", "Si", "Si", "Si", "Si", "Si", "Si", "C", "C", "C", "C", "C", "C", "C", "Si", "Si", "Si", "Si", "Si", "Si", "Si", "C", "C", "C", "C", "C", "C", "C", "Si", "Si", "Si", "Si", "Si", "Si", "Si", "C", "C", "C", "C", "C", "C", "C", "Si", "Si", "Si", "Si", "Si", "Si", "Si", "C", "C", "C", "C", "C", "C", "C", "Si", "Si", "Si", "Si", "Si", "Si", "Si", "C", "C", "C", "C", "C", "C", "C", "Si", "Si", "Si", "Si", "Si", "Si", "Si", "C", "C", "C", "C", "C", "C", "C", "Si", "Si", "Si", "Si", "Si", "Si", "Si", "Ti", "Ti", "Ti", "Ti", "Ti", "Sb", "Sb", "Sb", "Sb", "Ti", "Ti", "Ti", "Ti", "Sb", "Sb", "Sb", "Sb", "Ti", "Ti", "Ti", "Ti", "Sb", "Sb", "Sb", "Sb"], "cartesian_positions_angstrom": [[-1.656, 7.208, -15.134], [-3.698, 0.495, -15.133], [-0.724, 2.879, -15.112], [-4.651, 4.408, -15.08], [-6.152, -0.015, -13.897], [-3.002, 2.702, -13.523], [-5.359, -4.116, -13.461], [-2.364, -1.324, -13.531], [-4.595, 4.427, -12.11], [-1.538, 0.875, -11.929], [-4.519, 1.005, -11.847], [-1.692, 6.231, -11.85], [-6.096, -1.919, -11.854], [-6.149, -0.006, -10.437], [-3.093, 5.3, -10.419], [-4.623, 2.688, -10.421], [-4.581, -2.672, -10.42], [-1.449, 2.626, -10.391], [-1.609, 7.927, -10.385], [-3.092, 0.085, -10.394], [-4.574, -0.883, -9.794], [-1.546, 4.395, -9.798], [-6.18, 1.8, -9.797], [-3.035, 1.852, -9.754], [-1.626, -0.898, -9.751], [-6.102, -3.63, -9.752], [-4.614, 4.437, -9.693], [-4.613, -0.886, -7.892], [-1.532, 4.434, -7.894], [-6.155, 1.769, -7.893], [-1.56, -0.895, -7.864], [-3.068, 1.793, -7.867], [-6.136, -3.571, -7.865], [-4.613, 4.436, -7.838], [-6.147, -1.78, -7.259], [-4.613, 0.889, -7.26], [-1.54, 6.21, -7.261], [-1.537, 0.885, -7.244], [-6.15, 3.535, -7.229], [-3.064, 3.556, -7.23], [-3.087, -1.773, -7.227], [-1.538, 0.886, -5.35], [-3.071, 3.554, -5.342], [-6.15, -1.779, -5.358], [-1.539, 6.213, -5.359], [-3.081, -1.777, -5.34], [-4.613, 0.888, -5.358], [-6.15, 3.544, -5.342], [-6.151, -3.553, -4.725], [-1.534, 4.44, -4.725], [-4.616, -0.887, -4.725], [-6.152, 1.77, -4.725], [-1.537, -0.89, -4.725], [-3.075, 1.774, -4.725], [-4.613, 4.437, -4.72], [-6.152, -3.552, -2.836], [-1.538, 4.44, -2.836], [-4.614, -0.888, -2.836], [-6.152, 1.776, -2.836], [-1.538, -0.888, -2.836], [-3.076, 1.776, -2.836], [-4.614, 4.44, -2.836], [-4.614, -2.664, -2.205], [-6.152, 0.0, -2.205], [-3.076, 0.0, -2.205], [-4.614, 2.664, -2.205], [0.0, 0.0, -2.205], [-1.538, 2.664, -2.205], [-3.076, 5.327, -2.205], [-4.614, -2.664, -0.312], [-6.152, 0.0, -0.312], [-3.076, 0.0, -0.312], [-4.614, 2.664, -0.312], [0.0, 0.0, -0.312], [-1.538, 2.664, -0.312], [-3.076, 5.327, -0.312], [-6.152, -3.552, 0.312], [-1.538, 4.44, 0.312], [-4.614, -0.888, 0.312], [-6.152, 1.776, 0.312], [-1.538, -0.888, 0.312], [-3.076, 1.776, 0.312], [-4.614, 4.44, 0.312], [-6.152, -3.552, 2.199], [-1.538, 4.44, 2.199], [-4.614, -0.888, 2.199], [-6.152, 1.776, 2.199], [-1.538, -0.888, 2.199], [-3.076, 1.776, 2.199], [-4.614, 4.44, 2.199], [-1.538, 0.888, 2.83], [-3.076, 3.552, 2.83], [-6.152, -1.776, 2.83], [-1.538, 6.215, 2.83], [-3.076, -1.776, 2.83], [-4.614, 0.888, 2.83], [-6.152, 3.552, 2.83], [-1.538, 0.888, 4.724], [-3.076, 3.549, 4.724], [-6.15, -1.78, 4.724], [-1.538, 6.216, 4.725], [-3.076, -1.777, 4.728], [-4.617, 0.885, 4.727], [-6.151, 3.548, 4.725], [-6.148, -3.556, 5.347], [-1.535, 4.438, 5.341], [-4.616, -0.891, 5.352], [-6.153, 1.774, 5.355], [-1.537, -0.886, 5.346], [-3.078, 1.772, 5.344], [-4.615, 4.435, 5.347], [-1.535, 4.436, 7.223], [-3.079, 1.766, 7.234], [-1.535, -0.886, 7.236], [-4.614, 4.432, 7.238], [-6.146, -3.555, 7.24], [-4.619, -0.892, 7.25], [-6.154, 1.773, 7.258], [-1.539, 2.662, 7.849], [-3.07, 5.324, 7.851], [-3.076, -0.011, 7.866], [-4.606, 2.659, 7.873], [-4.609, -2.669, 7.876], [-0.005, 0.004, 7.884], [-6.162, -0.008, 7.886], [-1.544, 2.662, 9.725], [-3.066, 5.326, 9.723], [-3.073, -0.024, 9.768], [-4.584, 2.658, 9.78], [-4.602, -2.662, 9.775], [-0.012, 0.023, 9.793], [-6.173, 0.001, 9.782], [-6.151, 1.794, 10.368], [-3.031, 1.742, 10.361], [-4.627, -0.885, 10.414], [-1.544, -0.93, 10.407], [-6.17, -3.494, 10.404], [-4.569, 4.46, 10.391], [-1.587, 4.405, 10.417], [0.001, 0.091, 12.247], [-4.545, 2.581, 12.221], [-6.325, 0.045, 12.213], [-4.507, -2.73, 12.284], [-3.086, -0.069, 12.343], [-2.757, 5.869, 13.479], [-1.878, 2.035, 13.616], [-5.998, 3.283, 14.352], [-5.031, -0.878, 14.353], [-4.052, 1.524, 15.352], [-3.144, -2.495, 15.425], [-0.818, 0.045, 15.346], [-1.498, 4.16, 15.384], [-6.656, 1.047, 16.854], [-3.556, 3.644, 17.14], [-5.889, -2.981, 16.851], [-2.825, -0.311, 17.101], [-1.164, 4.142, 18.518], [-4.442, 1.373, 18.535], [-0.463, 0.15, 18.53], [-3.671, -2.513, 18.508], [-5.104, -0.783, 20.197], [-2.064, 1.905, 20.057], [-5.882, 3.24, 19.973], [-2.813, 5.902, 20.06]]}}], "notes_on_the_results": {"notes": ["the chemical potentials given are in the middle of the range that the two crystals allow; the search could add or remove atoms at those, as if from a reservoir, and the interface energy includes what that gained; had the two crystals been their only source, with pure elements left over, the same cells would give about 2.0 J/m², or less if those elements reacted in turn"]}, "run_times": ["structure search with the learned potential PET-MAD (164 atoms): 893 s on 16 vCPUs (Intel Xeon).", "r²SCAN relaxation in our DFT code (164 atoms): 106 s on 16 vCPUs (AMD EPYC).", "r²SCAN single point in our DFT code (164 atoms): 833 s on 16 vCPUs (AMD EPYC)."]}